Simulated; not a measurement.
{"material": "amorphous Si₆₆Al₁₈La₁₆ oxynitride with 59% N", "family": "silicate glasses and oxynitrides", "design": {"base": "Si", "second": "La", "second_percent": 16, "third": "Al", "third_percent": 18, "fourth": null, "fourth_percent": 0, "nitrogen": 59}, "nominal_atomic_percent": {"Al": 7.46, "La": 6.63, "N": 34.55, "O": 24.01, "Si": 27.35}, "method": "One cell of this glass, which learned potentials quenched from the melt and DFT then relaxed. One cell's values scatter about the glass's. Springs kept the hot anions from pairing. So fast a quench leaves more disorder than a real glass has, and the composition may really crystallise or unmix. VASP then calculated the cells in r²SCAN+rVV10 at one k-point, without spin. A cell counts as relaxed if no force is over 0.15 eV/Å. A learned potential proposes how the ions follow a strain or a field, and directions in which it slides are pinned. That can leave one cell's modulus a fifth too high. The moduli are Voigt's averages, an upper bound. Neighbours are counted within 1.32 times the cation's usual distance to its three nearest anions, and their means are over the cations. The mean bond length averages each kind of bond's median. The formation energy is from the elements' crystals and molecules, whose runs had their own cutoff and k-meshes, with no correction. The electrons' responses are plain r²SCAN's. The spectrum is of independent electrons on a finer mesh, with the empty bands raised by HSE06's shift. Tauc's line is fitted where α is 30,000 to 200,000 per cm, and no gap is given where it ends well below the cells' lowest transitions. The index is at 633 nm, from ε∞ in a finite field, with that spectrum's dispersion.", "check_against_measurements": {"summary": "Against measurements on dense films and bulk glasses of oxides and oxynitrides, this method's mean error, and its root-mean-square error in a change, were: density 1% low and 5% (45 cases); Young's modulus 18% low and 21% (29 cases); index 1% high and 3% (34 cases); dielectric constant κ 3% low and 37% (76 cases); Tauc gap 13% low and 23% (31 cases, and 1 with no value). Over amorphous materials of all sorts, they were 1% high and 2% for 50 bond lengths, and 1% high and 13% for 53 coordination numbers. No formation energy or thermal conductivity was compared.", "properties": {"density": {"bar": "met", "least_change_taken_as_resolved": "12%"}, "Young's modulus": {"bar": "missed, with an error in a change of 21% (23% among films), against a bar of 11% and 64% for predicting no change", "least_change_taken_as_resolved": "26%"}, "refractive index": {"bar": "missed, with an error in a change of 4.1% among films, against a bar of 3.5% and 19% for predicting no change", "least_change_taken_as_resolved": "7%"}, "dielectric constant κ": {"bar": "missed, with an error in a change of 37% (45% among films), against a bar of 15% and 90% for predicting no change", "least_change_taken_as_resolved": "45%"}, "Tauc gap": {"bar": "missed, with an error in a change of 23%, against a bar of 9% and 39% for predicting no change", "least_change_taken_as_resolved": "26%"}, "mean bond length": {"bar": "missed, with an error in a change of 2.7% among films, against a bar of 2% and 22% for predicting no change", "least_change_taken_as_resolved": "4%"}, "mean coordination number": {"bar": "missed, with an error in a change of 13% (15% among films), against a bar of 10% and 69% for predicting no change", "least_change_taken_as_resolved": "17%"}}}, "atoms_in_the_cell": {"Al": 8, "La": 7, "N": 35, "O": 24, "Si": 27}, "density_g_per_cm3": 3.638, "youngs_modulus_gpa": 125.326, "mean_coordination": 4.405, "mean_bond_length_angstrom": 1.928, "formation_energy_ev_per_atom": -1.97, "bulk_modulus_gpa": 102.404, "shear_modulus_gpa": 48.35, "failures": [], "structure_from_the_learned_potential": {"cubic_cell_side_angstrom": 10.891, "positions_angstrom": {"Al": [[1.517, 6.821, 7.325], [3.914, 5.201, 1.361], [8.985, 3.519, 2.157], [5.158, 8.637, 5.357], [3.86, 0.445, 9.604], [4.562, 2.762, 4.816], [1.113, 9.397, 9.078], [10.14, 3.624, 9.189]], "La": [[3.681, 4.73, 8.801], [1.457, 5.403, 4.399], [2.262, 8.058, 2.133], [6.386, 2.636, 10.638], [8.16, 10.155, 2.514], [9.173, 8.447, 5.788], [8.334, 7.113, 9.874]], "N": [[6.208, 2.909, 3.903], [8.949, 2.913, 3.866], [8.351, 5.549, 1.869], [5.335, 6.025, 7.304], [5.451, 0.161, 8.632], [9.893, 1.569, 6.032], [10.785, 6.895, 0.601], [4.457, 8.67, 1.784], [10.062, 8.868, 9.656], [10.846, 9.7, 4.561], [2.608, 1.831, 9.64], [4.572, 4.602, 4.853], [0.319, 1.256, 3.289], [10.111, 5.45, 9.175], [7.844, 0.448, 4.736], [1.561, 4.616, 10.619], [10.425, 9.571, 1.761], [10.656, 4.228, 1.793], [2.101, 10.487, 2.615], [4.664, 1.426, 6.131], [0.572, 2.919, 8.088], [2.1, 2.463, 1.525], [0.334, 0.171, 8.835], [8.349, 2.11, 1.2], [10.097, 6.34, 3.541], [4.805, 10.066, 4.282], [8.26, 6.57, 7.435], [8.832, 10.261, 7.407], [3.291, 1.692, 3.959], [2.577, 10.396, 5.758], [2.7, 5.637, 6.646], [6.649, 7.4, 0.636], [5.599, 5.123, 2.181], [10.869, 2.367, 10.572], [1.471, 8.658, 7.125]], "O": [[9.492, 4.113, 6.976], [6.089, 10.859, 1.984], [2.83, 10.111, 8.748], [8.835, 0.287, 10.161], [4.073, 6.551, 0.16], [1.574, 6.784, 9.09], [6.858, 4.915, 10.595], [4.787, 8.934, 10.02], [1.818, 7.831, 4.523], [2.629, 5.686, 2.444], [4.114, 3.718, 0.258], [1.476, 8.973, 10.792], [10.803, 6.415, 6.636], [7.258, 5.563, 4.308], [8.626, 2.772, 9.495], [0.467, 3.287, 5.195], [7.257, 1.613, 7.087], [8.001, 8.015, 3.54], [4.482, 9.035, 7.164], [5.286, 2.796, 8.456], [6.623, 8.247, 8.444], [6.716, 8.122, 5.947], [4.337, 7.201, 4.985], [4.369, 1.118, 0.312]], "Si": [[2.053, 1.312, 2.852], [0.419, 10.388, 3.035], [1.37, 9.179, 5.315], [6.656, 7.029, 7.198], [2.903, 9.615, 7.201], [0.873, 3.466, 0.775], [5.951, 4.651, 3.795], [9.635, 5.65, 7.496], [3.816, 0.427, 5.008], [4.945, 9.977, 2.618], [0.976, 1.683, 9.197], [5.453, 9.361, 8.591], [3.233, 2.305, 0.279], [5.051, 7.882, 0.41], [7.564, 2.041, 4.222], [6.767, 5.748, 1.105], [9.219, 1.785, 10.715], [8.372, 6.429, 3.444], [5.665, 1.504, 7.503], [10.8, 8.723, 0.354], [10.154, 5.862, 1.89], [9.634, 10.407, 8.906], [10.628, 2.939, 6.671], [8.451, 0.69, 6.391], [0.638, 5.922, 10.118], [10.343, 2.121, 4.439], [4.263, 5.892, 5.959]]}}, "structure_relaxed_by_dft": {"cubic_cell_side_angstrom": 10.879, "positions_angstrom": {"Al": [[1.515, 6.812, 7.325], [3.913, 5.192, 1.37], [8.965, 3.515, 2.158], [5.149, 8.621, 5.341], [3.871, 0.439, 9.594], [4.552, 2.765, 4.802], [1.114, 9.376, 9.068], [10.119, 3.607, 9.15]], "La": [[3.671, 4.72, 8.806], [1.474, 5.403, 4.409], [2.284, 8.044, 2.113], [6.382, 2.63, 10.637], [8.149, 10.164, 2.491], [9.158, 8.433, 5.762], [8.324, 7.087, 9.863]], "N": [[6.196, 2.916, 3.896], [8.933, 2.912, 3.868], [8.339, 5.526, 1.872], [5.329, 6.025, 7.309], [5.454, 0.167, 8.613], [9.887, 1.561, 6.026], [10.771, 6.881, 0.596], [4.467, 8.676, 1.78], [10.05, 8.854, 9.638], [10.828, 9.69, 4.553], [2.614, 1.823, 9.631], [4.562, 4.598, 4.859], [0.312, 1.249, 3.276], [10.113, 5.439, 9.15], [7.83, 0.453, 4.734], [1.563, 4.61, 10.601], [10.402, 9.549, 1.756], [10.64, 4.217, 1.787], [2.099, 10.473, 2.619], [4.656, 1.442, 6.126], [0.59, 2.912, 8.073], [2.092, 2.457, 1.519], [0.334, 0.163, 8.816], [8.338, 2.105, 1.199], [10.088, 6.33, 3.545], [4.782, 10.057, 4.282], [8.26, 6.564, 7.416], [8.808, 10.239, 7.396], [3.286, 1.691, 3.951], [2.567, 10.399, 5.766], [2.697, 5.622, 6.657], [6.658, 7.404, 0.634], [5.59, 5.137, 2.194], [10.857, 2.356, 10.552], [1.466, 8.65, 7.119]], "O": [[9.49, 4.098, 6.969], [6.078, 0.002, 1.993], [2.83, 10.102, 8.743], [8.825, 0.282, 10.151], [4.073, 6.551, 0.18], [1.571, 6.792, 9.088], [6.832, 4.912, 10.592], [4.783, 8.926, 10.003], [1.814, 7.835, 4.512], [2.613, 5.662, 2.44], [4.116, 3.714, 0.272], [1.476, 8.967, 10.786], [10.798, 6.409, 6.618], [7.254, 5.561, 4.321], [8.608, 2.765, 9.479], [0.468, 3.286, 5.174], [7.256, 1.624, 7.073], [7.993, 8.01, 3.53], [4.481, 9.026, 7.152], [5.282, 2.799, 8.462], [6.621, 8.231, 8.437], [6.708, 8.114, 5.936], [4.324, 7.184, 4.984], [4.375, 1.115, 0.316]], "Si": [[2.049, 1.308, 2.845], [0.414, 10.368, 3.025], [1.37, 9.183, 5.31], [6.655, 7.02, 7.187], [2.899, 9.605, 7.197], [0.866, 3.459, 0.765], [5.942, 4.656, 3.804], [9.63, 5.64, 7.477], [3.808, 0.432, 5.012], [4.918, 9.999, 2.615], [0.981, 1.67, 9.181], [5.456, 9.355, 8.577], [3.233, 2.3, 0.282], [5.057, 7.886, 0.409], [7.546, 2.046, 4.226], [6.753, 5.752, 1.114], [9.213, 1.781, 10.703], [8.363, 6.417, 3.44], [5.664, 1.513, 7.495], [10.782, 8.705, 0.346], [10.149, 5.85, 1.895], [9.62, 10.39, 8.888], [10.632, 2.924, 6.658], [8.44, 0.685, 6.383], [0.636, 5.916, 10.108], [10.324, 2.11, 4.43], [4.26, 5.882, 5.968]]}}, "run_times": ["melt and quench on the learned potential PET-MAD-S 1.6 (with VASP's single points, to correct its pressure), 6 runs (94 to 101 atoms): 7,857 to 9,629 s each on 4 vCPUs (AMD EPYC).", "r²SCAN+rVV10 relaxation in VASP, 6 runs (94 to 101 atoms): 279 to 1,200 s each on 16 vCPUs (AMD EPYC, Intel Xeon).", "r²SCAN response to a field in VASP, 4 runs (94 to 99 atoms): 1,143 to 1,733 s each on 16 vCPUs (AMD EPYC).", "r²SCAN+rVV10 force constants in VASP, 4 runs (94 to 99 atoms): 530 to 850 s each on 16 vCPUs (AMD EPYC).", "r²SCAN+rVV10 elastic constants in VASP, 6 runs (94 to 101 atoms): 706 to 1,287 s each on 16 vCPUs (AMD EPYC, Intel Xeon).", "HSE06 levels in VASP, 4 runs (94 to 99 atoms): 148 to 177 s each on 16 vCPUs (AMD EPYC, Intel Xeon).", "r²SCAN optical spectrum in VASP, 4 runs (94 to 99 atoms): 444 to 1,122 s each on 16 vCPUs (AMD EPYC, Intel Xeon)."]}